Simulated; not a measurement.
{"formula": "YBi(PO4)2", "space_group": "I-4m2", "property": "large polarons", "method": {"name": "r²SCAN, by Fröhlich's model and Feynman's solution of it, from the band masses, the Born charges and the vibrations at Γ", "program": "dft", "known_error": "In our tests on six simple semiconductors and halides, the electrons' coupling lay within 20% of the value that follows from measurements in five (listed by Devreese, arXiv:cond-mat/0004497) and was half of it in CuCl (whose measured phonon we took from memory), and holes, edges of d or f bands and compounds of Pb, Bi or Po weren't tested."}, "notes": ["Spin–orbit coupling is left out. Where an edge is made of the levels of Bi, other than s levels, it can change that carrier's mass severalfold, and the other values change with the mass.", "Masses are in electron masses, at the polar phonons' energy from each band edge, and α is the Fröhlich coupling. The model leaves out short-range forces, which can trap a carrier whatever its α.", "Here k is in the reciprocal vectors of the cell that is given.", "The remaining notes are on the crystal's structure and ground state.", "With spin–orbit coupling a gap in r²SCAN is usually too narrow, so it needn't be nearer the real one than the gap without."], "structure": {"cell": {"a": 7.015, "c": 6.11}, "sites": [["Y", "2a", 0, 0, 0], ["Bi", "2c", 0, 0.5, 0.25], ["P", "2b", 0, 0, 0.5], ["P", "2d", 0, 0.5, 0.75], ["O", "8i", 0.1696, 0, 0.6606], ["O", "8i", 0.3247, 0, 0.0966]], "relaxed_in": "r²SCAN", "starting_structure": "a calculated one, made by putting other elements into a structure from the Materials Project or the Crystallography Open Database and relaxing it with the learned potential PET-OMat"}, "values": {"electron_frohlich_coupling": 3.6, "electron_polaron_binding_meV": 229, "electron_polaron_mass_m_e": null, "hole_frohlich_coupling": 3.53, "hole_polaron_binding_meV": 225, "hole_polaron_mass_m_e": null, "mean_longitudinal_polar_phonon_meV": 59}, "ground_state": {"method": "r²SCAN", "program": "dft", "energy_above_hull_meV_per_atom": 22, "magnetic_order": "none"}, "notes_on_the_results": {"notes": ["ε∞ is 3.51 and ε₀ is 14.4, and 1/ε∞ − 1/ε₀, as a mean over directions, is 0.215. The longitudinal polar modes that screen most lie between 31 and 141 meV. One mean stands for them only roughly.", "Electrons, at the zone-boundary point k = (0.5, 0.5, 0): the conductivity mass is 1.2, and α uses ⟨√m⟩² = 1.1. Summed over the polar modes, α is 3.60, and with a mean phonon of 60 meV the length √(ħ/2mω) is 7.5 Å. The polaron is bound by 229 meV, and its mass is 3.1. With the band's anisotropy, the coupling adds to the polaron's mass, to first order, as α = 4.39 would in a round band. By direction and band, the masses run from about 0.52 to 5.1 or more, so one mass stands for them only roughly. The conductivity mass and the polaron's mass are unsure, since they depend on how the band is interpolated and averaged between the calculated directions. The band is no ellipsoid, and by a rough estimate its warping could change the polaron's mass by a tenth to a fifth. So the polaron's mass counts as no value. Another valley at the zone-boundary point k = (0.5, 0.5, 0.5), 0.07 eV further from the gap, is left out.", "Holes, at the zone-boundary point k = (0.5, 0.5, 0): the conductivity mass is 0.95, and α uses ⟨√m⟩² = 1.1. Summed over the polar modes, α is 3.53, and with a mean phonon of 61 meV the length √(ħ/2mω) is 7.6 Å. The polaron is bound by 225 meV, and its mass is 2.7. With the band's anisotropy, the coupling adds to the polaron's mass, to first order, as α = 4.49 would in a round band. By direction and band, the masses run from about 0.54 to 10 or more, so one mass stands for them only roughly. The band is no ellipsoid, and by a rough estimate its warping could change the polaron's mass by over a fifth. So the polaron's mass counts as no value.", "Each band within 0.12 eV of an edge is calculated out to 0.4 Å⁻¹ from it, and interpolated smoothly between the calculated directions. The conductivity mass is from the carriers' mean squared speed in those bands, by Boltzmann's weights. Their kT is set to two fifths of the phonons' energy, so that a parabolic band's current would be carried at that energy.", "For the coupling and the range of masses, a band is taken as a parabola in each direction, which understates α and the polaron's mass where it flattens further out. Where it doesn't reach the phonons' energy, the parabola is fitted where it comes nearest to that, and is rough. In the coupling, a split-off band counts by its Boltzmann factor at 300 K, or is left out if it's over 0.04 eV away and flat in some direction. A polaron's mass is the conductivity mass times the factor that Feynman's whole solution gives for the ellipsoid that best fits its band.", "The remaining notes are on the crystal's structure and ground state.", "Without spin–orbit coupling, a wide gap in r²SCAN of an oxide of Bi is typically within about 10% of the measured edge of absorption."]}, "run_times": {"this_property": ["r²SCAN DFPT Γ-point phonons, permittivity and Born charges with their ground state (12 atoms, 4×4×4 k-mesh, further k-points of its own for the field's response): 21 s on 16 vCPUs (AMD EPYC).", "r²SCAN single point with band energies, 6 runs (12 atoms, 4×4×4 k-mesh): from 7 s (bands at 18 k-points) to 18 s (bands at 42 k-points) on 4 vCPUs, summing to 57 s.", "r²SCAN single point with band energies, 6 runs (12 atoms, 4×4×4 k-mesh): from 6 s (bands at 10 k-points) to 25 s (bands at 169 k-points) on 4 vCPUs (Intel Xeon), summing to 96 s.", "Together these used 16 vCPU-minutes."]}}